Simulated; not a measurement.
{"series": "Ions by the loss of Me from MoMe(CO)ₙ, in the gas", "what_changes": "the number of CO ligands, n", "about": "These values are gathered from the members' own records, and the series may have further members that aren't given here. A pair of members is compared in the methods that have both. The methods disagree on it if two put it in opposite orders, each by more than any stated margin, and it's otherwise too close to tell if one is within that margin. Signs are counted likewise. A percentage is null where the mean size is within the margin. Agreement between methods doesn't show that they're right.", "quantities": [{"quantity": "the threshold at 0 K of dissociative attachment, with the electron on what is lost, in eV", "methods_and_checks": ["A threshold is the least energy that an electron has to bring for the parts at rest, with no barrier or resonance calculated, and a negative one means that the step gives out energy. Single points in PySCF, in a triple-zeta basis with diffuse functions (quadruple zeta for CCSD(T)), on ωB97X-D3(BJ) structures, with a shared spin–orbit shift and, unless the value is vertical, zero-point energy. A member may never have been made. Each ion has the lowest form that any start reached. Other isomers weren't searched for, and may lie lower. Thresholds of attachment aren't checked against measurements."], "members": [{"member": "e⁻ + MoMe → Mo + CH3⁻", "ωB97M-V": 2.02, "PBE0-D3(BJ)": 2.12, "r²SCAN-D4": 2.07, "B2GP-PLYP-D3(BJ)": 2.15, "CCSD(T)": 1.98}, {"member": "e⁻ + MoMe(CO) → Mo(CO) + CH3⁻", "ωB97M-V": 2.66, "PBE0-D3(BJ)": 2.61, "r²SCAN-D4": 2.54, "B2GP-PLYP-D3(BJ)": 2.7, "CCSD(T)": 2.6}, {"member": "e⁻ + MoMe(CO)2 → Mo(CO)2 + CH3⁻", "note": "The singlet of Mo(CO)2 lies too close to its triplet to be sure of its spin.", "ωB97M-V": 2.53, "PBE0-D3(BJ)": 2.6, "r²SCAN-D4": 2.6, "B2GP-PLYP-D3(BJ)": 2.61, "CCSD(T)": 2.52}, {"member": "e⁻ + MoMe(CO)3 → Mo(CO)3 + CH3⁻", "ωB97M-V": 1.71, "PBE0-D3(BJ)": 1.74, "r²SCAN-D4": 1.76, "B2GP-PLYP-D3(BJ)": 1.58, "CCSD(T)": 1.54}], "agreement": {"margin": 0.05, "all methods": {"on_each_member's_sign": {"agree": 4, "disagree": 0}, "on_each_pair's_order": {"agree": 5, "disagree": 1}}, "PBE0-D3(BJ) against ωB97M-V": {"on_each_member's_sign": {"agree": 4, "disagree": 0}, "on_each_pair's_order": {"agree": 5, "disagree": 0, "too_close_to_tell": 1}, "mean_difference": 0.0375, "mean_absolute_difference_as_percent_of_the_mean_size": 2.8, "mean_absolute_difference_in_changes_between_members_as_percent_of_their_mean_size": 14.6}, "r²SCAN-D4 against ωB97M-V": {"on_each_member's_sign": {"agree": 4, "disagree": 0}, "on_each_pair's_order": {"agree": 5, "disagree": 1}, "mean_difference": 0.0125, "mean_absolute_difference_as_percent_of_the_mean_size": 3.3, "mean_absolute_difference_in_changes_between_members_as_percent_of_their_mean_size": 17.0}, "B2GP-PLYP-D3(BJ) against ωB97M-V": {"on_each_member's_sign": {"agree": 4, "disagree": 0}, "on_each_pair's_order": {"agree": 6, "disagree": 0}, "mean_difference": 0.03, "mean_absolute_difference_as_percent_of_the_mean_size": 4.3, "mean_absolute_difference_in_changes_between_members_as_percent_of_their_mean_size": 24.4}, "CCSD(T) against ωB97M-V": {"on_each_member's_sign": {"agree": 4, "disagree": 0}, "on_each_pair's_order": {"agree": 6, "disagree": 0}, "mean_difference": -0.07, "mean_absolute_difference_as_percent_of_the_mean_size": 3.1, "mean_absolute_difference_in_changes_between_members_as_percent_of_their_mean_size": 14.9}}}, {"quantity": "the threshold at 0 K of dissociative ionisation, in eV", "methods_and_checks": ["A threshold is the least energy that an electron has to bring for the parts at rest, with no barrier or resonance calculated, and a negative one means that the step gives out energy. Single points in PySCF, in a triple-zeta basis with diffuse functions (quadruple zeta for CCSD(T)), on ωB97X-D3(BJ) structures, with a shared spin–orbit shift and, unless the value is vertical, zero-point energy. A member may never have been made. Each ion has the lowest form that any start reached. Other isomers weren't searched for, and may lie lower. The check that follows covers only the members that are marked as within it. On 16 measured thresholds of dissociative ionisation (of halomethanes, three hydrides and three carbonyls), ωB97M-V is off by a mean of 0.25 eV (2.1%), which passes the limit of 3% that was set beforehand, as do its trends."], "members": [{"member": "e⁻ + MoMe → Mo⁺ + CH3 + 2 e⁻", "ωB97M-V": 8.99, "PBE0-D3(BJ)": 9.24, "r²SCAN-D4": 9.42, "B2GP-PLYP-D3(BJ)": 9.07, "CCSD(T)": 9.12}, {"member": "e⁻ + MoMe(CO) → Mo(CO)⁺ + CH3 + 2 e⁻", "ωB97M-V": 8.84, "PBE0-D3(BJ)": 9.0, "r²SCAN-D4": 9.05, "B2GP-PLYP-D3(BJ)": 8.87, "CCSD(T)": 8.93}, {"member": "e⁻ + MoMe(CO)2 → Mo(CO)2⁺ + CH3 + 2 e⁻", "note": "CCSD(T) is unsure, since its triples move it by 0.98 eV for this value.", "ωB97M-V": 9.2, "PBE0-D3(BJ)": 9.6, "r²SCAN-D4": 9.79, "B2GP-PLYP-D3(BJ)": 9.69, "CCSD(T)": 9.38}, {"member": "e⁻ + MoMe(CO)3 → Mo(CO)3⁺ + CH3 + 2 e⁻", "ωB97M-V": 9.47, "PBE0-D3(BJ)": 9.74, "r²SCAN-D4": 9.83, "B2GP-PLYP-D3(BJ)": 9.78, "CCSD(T)": 9.68}], "agreement": {"margin": 0.05, "all methods": {"on_each_member's_sign": {"agree": 4, "disagree": 0}, "on_each_pair's_order": {"agree": 5, "disagree": 0, "too_close_to_tell": 1}}, "PBE0-D3(BJ) against ωB97M-V": {"on_each_member's_sign": {"agree": 4, "disagree": 0}, "on_each_pair's_order": {"agree": 6, "disagree": 0}, "mean_difference": 0.27, "mean_absolute_difference_as_percent_of_the_mean_size": 3.0, "mean_absolute_difference_in_changes_between_members_as_percent_of_their_mean_size": 35.2}, "r²SCAN-D4 against ωB97M-V": {"on_each_member's_sign": {"agree": 4, "disagree": 0}, "on_each_pair's_order": {"agree": 5, "disagree": 0, "too_close_to_tell": 1}, "mean_difference": 0.397, "mean_absolute_difference_as_percent_of_the_mean_size": 4.4, "mean_absolute_difference_in_changes_between_members_as_percent_of_their_mean_size": 57.6}, "B2GP-PLYP-D3(BJ) against ωB97M-V": {"on_each_member's_sign": {"agree": 4, "disagree": 0}, "on_each_pair's_order": {"agree": 6, "disagree": 0}, "mean_difference": 0.227, "mean_absolute_difference_as_percent_of_the_mean_size": 2.5, "mean_absolute_difference_in_changes_between_members_as_percent_of_their_mean_size": 76.7}, "CCSD(T) against ωB97M-V": {"on_each_member's_sign": {"agree": 4, "disagree": 0}, "on_each_pair's_order": {"agree": 6, "disagree": 0}, "mean_difference": 0.152, "mean_absolute_difference_as_percent_of_the_mean_size": 1.7, "mean_absolute_difference_in_changes_between_members_as_percent_of_their_mean_size": 19.5}}}, {"quantity": "the threshold at 0 K of dissociative attachment, with the electron on what remains, in eV", "methods_and_checks": ["A threshold is the least energy that an electron has to bring for the parts at rest, with no barrier or resonance calculated, and a negative one means that the step gives out energy. Single points in PySCF, in a triple-zeta basis with diffuse functions (quadruple zeta for CCSD(T)), on ωB97X-D3(BJ) structures, with a shared spin–orbit shift and, unless the value is vertical, zero-point energy. A member may never have been made. Each ion has the lowest form that any start reached. Other isomers weren't searched for, and may lie lower. Thresholds of attachment aren't checked against measurements."], "members": [{"member": "e⁻ + MoMe → Mo⁻ + CH3", "ωB97M-V": 1.46, "PBE0-D3(BJ)": 1.7, "r²SCAN-D4": 1.62, "B2GP-PLYP-D3(BJ)": 1.53, "CCSD(T)": 1.33}, {"member": "e⁻ + MoMe(CO) → Mo(CO)⁻ + CH3", "note": "The methods disagree on the spin of Mo(CO)⁻: the doublet is lower in B2GP-PLYP-D3(BJ), by up to 0.11 eV. The relaxed Mo(CO)⁻ is taken as the quartet in every method. In ωB97M-V, Mo(CO)⁻ is a mixture of spins (⟨S²⟩ is 4.20, against 3.75 for a pure quartet), and no energy is corrected for that.", "ωB97M-V": 1.84, "PBE0-D3(BJ)": 1.8, "r²SCAN-D4": 1.65, "B2GP-PLYP-D3(BJ)": 1.88, "CCSD(T)": 1.62}, {"member": "e⁻ + MoMe(CO)2 → Mo(CO)2⁻ + CH3", "note": "ωB97M-V is 0.38 eV from CCSD(T) for this value, so the main value is unsure.", "ωB97M-V": 1.49, "PBE0-D3(BJ)": 1.25, "r²SCAN-D4": 1.08, "B2GP-PLYP-D3(BJ)": 1.22, "CCSD(T)": 1.11}, {"member": "e⁻ + MoMe(CO)3 → Mo(CO)3⁻ + CH3", "note": "ωB97M-V is 0.45 eV from CCSD(T) for this value, so the main value is unsure.", "ωB97M-V": 0.68, "PBE0-D3(BJ)": 0.39, "r²SCAN-D4": 0.27, "B2GP-PLYP-D3(BJ)": 0.2, "CCSD(T)": 0.24}], "agreement": {"margin": 0.05, "all methods": {"on_each_member's_sign": {"agree": 4, "disagree": 0}, "on_each_pair's_order": {"agree": 4, "disagree": 0, "too_close_to_tell": 2}}, "PBE0-D3(BJ) against ωB97M-V": {"on_each_member's_sign": {"agree": 4, "disagree": 0}, "on_each_pair's_order": {"agree": 5, "disagree": 0, "too_close_to_tell": 1}, "mean_difference": -0.0825, "mean_absolute_difference_as_percent_of_the_mean_size": 14.8, "mean_absolute_difference_in_changes_between_members_as_percent_of_their_mean_size": 51.0}, "r²SCAN-D4 against ωB97M-V": {"on_each_member's_sign": {"agree": 4, "disagree": 0}, "on_each_pair's_order": {"agree": 4, "disagree": 0, "too_close_to_tell": 2}, "mean_difference": -0.212, "mean_absolute_difference_as_percent_of_the_mean_size": 21.4, "mean_absolute_difference_in_changes_between_members_as_percent_of_their_mean_size": 55.0}, "B2GP-PLYP-D3(BJ) against ωB97M-V": {"on_each_member's_sign": {"agree": 4, "disagree": 0}, "on_each_pair's_order": {"agree": 5, "disagree": 0, "too_close_to_tell": 1}, "mean_difference": -0.16, "mean_absolute_difference_as_percent_of_the_mean_size": 15.7, "mean_absolute_difference_in_changes_between_members_as_percent_of_their_mean_size": 55.8}, "CCSD(T) against ωB97M-V": {"on_each_member's_sign": {"agree": 4, "disagree": 0}, "on_each_pair's_order": {"agree": 5, "disagree": 0, "too_close_to_tell": 1}, "mean_difference": -0.292, "mean_absolute_difference_as_percent_of_the_mean_size": 21.4, "mean_absolute_difference_in_changes_between_members_as_percent_of_their_mean_size": 31.1}}}]}